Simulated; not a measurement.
{"formula": "Rh2Pd", "space_group": "P-3m1", "property": "orbital make-up of the electronic states", "method": {"name": "r²SCAN, with Löwdin's projections of the states", "program": "our DFT code", "known_error": "In our tests on 61 crystals, our DFT code and VASP agreed within 0.05 eV on a centre and 1 point on a share nine times in ten, but another choice of orbitals often changes a share by 10 to 60% of itself, and typically moves a centre by 0.1 eV, or by 0.3 for an early metal's d and 0.7 for a metal's p."}, "notes": ["Our DFT code projects the states on free atoms' orbitals, made orthogonal by Löwdin's method, and our own script averages over energy, so counts and shares are approximate.", "A shell's centre is the mean energy of the middle 80% of its filled states, over all its element's atoms, and its marks are the means around their 10% and 90% points. Its count includes its share of the bonds, so a formally empty shell has one too.", "Energies are from the Fermi level, and states are counted down to −12 eV. A shell may have gaps between its marks, so its centre is a mean and needn't be a level. Weight in a distant band can pull a mark far out, and the centre too.", "Densities of states are of both spins, and are converged to about 5%, except beside narrow peaks and in dips. Those at the Fermi level are averaged over about 0.1 eV, so beside a steep edge they take in its tail.", "The rest of the states lies in shells that aren't named, such as most elements' outer s, or in no orbital, as between the atoms. Most metals' empty p shells aren't projected on, so their neighbours' counts and shares take in part of that weight."], "values": {"filled_shells": {"Rh 4d": {"electrons_per_atom": 8.1, "centre_eV": -2.98, "lower_mark_eV": -5.4, "upper_mark_eV": -0.6}, "Pd 4d": {"electrons_per_atom": 9.2, "centre_eV": -3.1, "lower_mark_eV": -5.3, "upper_mark_eV": -0.8}}, "states_at_the_fermi_level_per_eV_per_atom": 1.63, "mean_states_per_eV_per_atom_in_ranges_from_the_fermi_level": {"−1.5 to 0 eV": 1.32, "−0.3 to 0 eV": 1.42, "0 to 0.3 eV": 1.79, "0 to 1.5 eV": 0.87}, "shares_at_the_fermi_level_percent": {"Rh 4d": 71, "Pd 4d": 25, "the rest": 4}, "states_at_the_fermi_level_per_eV_per_atom_of_its_element": {"Rh 4d": 1.73, "Pd 4d": 1.22}}, "structure": {"cell": {"a": 2.712, "c": 6.644}, "sites": [["Rh", "2d", "1/3", "2/3", 0.3396], ["Pd", "1a", 0, 0, 0]], "relaxed_in": "r²SCAN", "starting_structure": "a calculated one from the Alexandria database"}, "ground_state": {"method": "r²SCAN", "program": "our DFT code", "energy_above_hull_meV_per_atom": 61, "magnetic_order": "none"}, "notes_on_the_results": {"notes": ["Within 1.5 eV of the Fermi level the density of states, per eV and atom and averaged over about 0.1 eV, is highest (1.85) at +0.20 eV. Within 1.5 eV of the Fermi level it is lowest (0.22) at +1.10 eV."]}, "run_times": {"this_property": ["Our DFT code, r²SCAN single point with density of states (3 atoms, 1,350 k-points, 7,840-point k-mesh for the density of states): 18 s on 4 vCPUs (Intel Xeon)."]}}